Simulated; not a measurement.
{"formula": "CsLiCrO4", "space_group": "P2_1/c", "property": "band gap under pressure", "method": {"name": "r²SCAN, from cells of slightly less and more volume with the shape and atoms relaxed, at 0 K", "program": "dft", "known_error": "In our tests of r²SCAN on nine mostly stiff crystals without moments, the gap's dE/d ln V was on average 1.0 eV from the measured one and its dE/dP 7 meV per GPa, though a soft crystal's error per GPa can be many times that."}, "notes": ["The remaining notes are on the crystal's structure and ground state.", "In a chromate or an alkali metal's vanadate, the gap in r²SCAN can be too wide, as four were by 15 to 23% in our tests."], "caution": "Some of these results are doubtful; see the notes after them.", "values": {"gap_slope_with_pressure_meV_per_GPa": 0.7, "gap_slope_with_log_volume_eV": -0.02, "least_direct_gap_slope_with_log_volume_eV": -0.17, "hydrostatic_bulk_modulus_GPa": 29.4}, "structure": {"cell": {"a": 5.593, "b": 9.068, "c": 11.186, "beta": 120.21}, "sites": [["Cs", "4e", 0.0466, -0.0015, 0.274], ["Li", "4e", 0.3518, 0.1865, 0.0909], ["Cr", "4e", 0.3153, 0.7062, 0.5722], ["O", "4e", 0.0058, 0.7438, 0.949], ["O", "4e", 0.3334, 0.5264, 0.5793], ["O", "4e", 0.3699, 0.7293, 0.221], ["O", "4e", 0.4531, 0.2286, 0.4632]], "relaxed_in": "r²SCAN", "starting_structure": "a calculated one from the Materials Project"}, "ground_state": {"method": "r²SCAN", "program": "dft", "energy_above_hull_meV_per_atom": 0, "band_gap_eV": 3.35, "magnetic_order": "none"}, "notes_on_the_results": {"notes": ["With 2% less and more volume (steps of 0.02 in ln V), and the shape and atoms relaxed, the pressure changes by +0.62 and −0.56 GPa, which is a bulk modulus of 29.4 GPa. Each 1% of volume changes a by 0.26%, b by 0.52% and c by 0.20%, and the angles too.", "The r²SCAN gap changes by 0 meV when squeezed and by −1 meV when stretched, so dE/d ln V is −0.02 eV and dE/dP is 0.7 meV per GPa.", "The least direct gap changes by +3 meV when squeezed and by −4 meV when stretched, so its dE/d ln V is −0.17 eV and its dE/dP is 5.7 meV per GPa.", "A slope of under 1 eV in the volume is within the method's error, so even its sign is unsure."]}, "run_times": {"this_property": ["r²SCAN relaxation in a fixed cell, 7 runs (28 atoms, 90 k-points): from 20 s (2 steps) to 47 s (5 steps) on 16 vCPUs, summing to 3.9 min.", "r²SCAN single point with band energies, 3 runs (28 atoms, 24 k-points): from 12 s (bands at 32 k-points) to 24 s (bands at 60 k-points) on 16 vCPUs, summing to 57 s.", "Together these used 77 vCPU-minutes."]}}